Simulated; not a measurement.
{"formula": "Ni2IrSi", "space_group": "Fmmm", "property": "magnetic moments under pressure", "method": {"name": "r²SCAN, from cells of slightly less and more volume with the shape and atoms relaxed, at 0 K", "program": "dft", "known_error": "In our tests of r²SCAN on three strongly magnetic metals, the net moment's fall with pressure was within 12% of the measured one in two of them, but three times too small in YFe₂, and in 29 crystals whose d ln m/d ln V was 1 or more, another meta-GGA found no magnetic order in half, and typically differed by a factor of two in the rest."}, "notes": ["The values leave out spin–orbit coupling."], "caution": "The crystal's structure or ground state is in some doubt; see the notes after the results.", "values": {"log_moment_slope_with_log_volume": 4.11, "hydrostatic_bulk_modulus_GPa": 255}, "structure": {"cell": {"a": 6.801, "b": 7.263, "c": 7.555}, "sites": [["Ni", "8f", 0.25, 0.25, 0.25], ["Ni", "8i", 0, 0, 0.2169], ["Ir", "8g", 0.2936, 0, 0], ["Si", "8h", 0, 0.2273, 0]], "relaxed_in": "r²SCAN", "starting_structure": "a calculated one from the Alexandria database"}, "ground_state": {"method": "r²SCAN", "program": "dft", "energy_above_hull_meV_per_atom": 19, "magnetic_order": "ferromagnetic", "kind_of_order_is_decided_in_this_method": false}, "notes_on_the_results": {"notes": ["With 2% less and more volume (steps of 0.02 in ln V), and the shape and atoms relaxed, in the same magnetic order, the pressure changes by +5.34 and −4.84 GPa, which is a bulk modulus of 255 GPa. Each 1% of volume changes a by 0.35%, b by 0.30% and c by 0.35%.", "The integral of the spin density's size, which is 0.28 μB per atom, changes by −8.71% when squeezed and by +7.74% when stretched, so d ln m/d ln V is 4.11. The net moment changes by −0.073 and +0.064 μB per formula unit.", "The remaining notes are on the crystal's structure and ground state.", "The magnetic order is undecided, since the lowest states are too close to rank with confidence. DFT often gives a metal weak moments that the real one lacks, so this one's may not be real."]}, "run_times": {"this_property": ["r²SCAN relaxation in a fixed cell, 6 runs (8 atoms, 10×10×10 k-mesh, spin-polarised): from 18 s (2 steps) to 38 s (4 steps) on 16 vCPUs (AMD EPYC), summing to 2.9 min."]}}